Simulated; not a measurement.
{"formula": "NaUI4Cl2", "space_group": "C2", "property": "band gap", "method": {"name": "HSE06, without phonons or spin–orbit coupling", "program": "dft", "known_error": "We have no test on such magnets, and in our tests on four magnetic dioxides of actinides HSE06 missed the measured gap by 0.3 eV on average."}, "notes": ["Whether the gap is direct is judged in the zone of the magnetic cell, which is twice as large as the crystal's primitive cell and folds its bands.", "Spin–orbit coupling, which is left out, splits a partly filled f shell, and may change this gap markedly.", "The remaining notes are on the crystal's structure and ground state.", "The ground state's moments on uranium are the spins alone, without the orbital moments that spin–orbit coupling brings. The real moments on uranium, and their order, may be quite different, or they may vanish.", "r²SCAN+U can choose the wrong magnetic order, or give one to a crystal that really has none."], "structure": {"cell": {"a": 7.584, "b": 12.308, "c": 7.458, "beta": 112.79}, "sites": [["Na", "2a", 0, 0, 0], ["U", "2b", 0, 0.217, 0.5], ["I", "4c", 0.2353, 0.209, 0.268], ["I", "4c", 0.2495, 0.0464, 0.7497], ["Cl", "4c", 0.2162, 0.3611, 0.721]], "relaxed_in": "r²SCAN+U (U = 1 eV on uranium)", "starting_structure": "a calculated one, made by putting other elements into a structure from the Materials Project or the Crystallography Open Database and relaxing it with the learned potential PET-OMat"}, "values": {"band_gap_eV": 1.93, "gap_type": "indirect, but nearly direct", "least_direct_gap_eV": 1.94, "band_gap_with_spin_orbit_eV": null, "sizes_of_the_largest_moments_within_atomic_spheres_μB": {"U": 1.22}}, "ground_state": {"method": "r²SCAN+U", "program": "dft", "energy_above_hull_meV_per_atom": 56, "band_gap_eV": 1.16, "band_gap_with_spin_orbit_eV": 1.02, "magnetic_order": "antiferromagnetic"}, "notes_on_the_results": {"notes": ["HSE06 with spin–orbit coupling isn't set up here for magnets. The change that the coupling makes in r²SCAN+U would leave a gap of 1.79 eV, but what it does to this partly filled shell there needn't hold in HSE06.", "The remaining notes are on the crystal's structure and ground state.", "The spins lie 7.2 Å or more apart and hardly couple, so they would be paramagnetic at all but the lowest temperatures."]}, "run_times": {"this_property": ["HSE06 single point with band energies (16 atoms, 12 k-points, bands at 4 k-points, spin-polarised): 15 min on 16 vCPUs (AMD EPYC).", "HSE06 single point with band energies (16 atoms, 12 k-points, bands at 4 k-points, spin-polarised): 8.2 min on 32 vCPUs (Intel Xeon).", "PBEsol+U single point, 3 runs (16 atoms, 4 k-points, spin-polarised): 22 s to 1.8 min each on 4 vCPUs (Intel Xeon), summing to 2.8 min.", "PBEsol+U search for the lowest filling of the orbitals (16 atoms, 4 k-points, spin-polarised, light settings): 3.6 min on 4 vCPUs (Intel Xeon).", "Together these used 8.7 vCPU-hours."]}}